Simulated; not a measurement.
{"material": "amorphous Ni₆₆W₃₄", "nominal_atomic_percent": {"Ni": 66.0, "W": 34.0}, "how_its_cells_were_made": "The learned potential PET-MAD-S 1.6 cooled 6 melts of about 100 atoms (starting temperature 2000 to 2300 K) at 18 to 160 K/ps, with its pressure corrected to DFT's, to 45% of their starting temperature, and then to 300 K in a few ps. VASP, in r²SCAN at one k-point, without spin, then relaxed each glass's atoms and volume at 0 K. So fast a quench leaves more disorder than a real glass has, and the composition may really crystallise or unmix.", "cell": "Number 1 of 6. One cell's values scatter about the glass's.", "atoms_in_the_cell": {"Ni": 66, "W": 34}, "structure": {"method": "A learned potential's quench, relaxed in r²SCAN by VASP.", "cubic_cell_side_angstrom": 10.746, "positions_angstrom": {"Ni": [[0.75, 0.43, 8.75], [0.18, 8.71, 0.97], [9.29, 7.76, 5.95], [2.1, 7.88, 9.05], [1.35, 6.79, 1.61], [5.95, 1.57, 4.11], [6.61, 9.04, 9.07], [3.97, 0.61, 5.28], [2.49, 7.75, 6.75], [7.44, 6.23, 6.02], [1.94, 9.53, 4.81], [4.24, 9.82, 3.62], [8.1, 0.63, 4.55], [0.1, 4.75, 1.26], [3.78, 4.17, 7.12], [9.21, 2.73, 4.63], [7.98, 0.6, 0.9], [6.81, 4.77, 9.64], [6.57, 0.66, 9.6], [9.62, 6.8, 1.65], [8.56, 10.12, 6.47], [5.28, 10.64, 7.6], [9.16, 9.62, 2.24], [8.23, 3.8, 6.55], [4.92, 4.74, 0.46], [4.53, 5.64, 8.91], [2.39, 8.81, 2.33], [4.36, 9.69, 9.66], [6.56, 6.78, 8.35], [10.69, 8.97, 9.3], [10.28, 0.23, 0.27], [8.72, 8.29, 8.22], [6.18, 9.66, 0.52], [0.61, 3.47, 5.6], [2.36, 5.44, 5.65], [4.48, 7.98, 8.18], [10.26, 2.22, 9.51], [9.18, 4.43, 10.16], [4.96, 8.24, 2.06], [1.52, 1.1, 5.54], [3.58, 6.2, 2.06], [0.98, 4.06, 10.02], [10.35, 10.44, 4.61], [4.26, 2.29, 0.55], [8.29, 8.96, 4.3], [5.37, 3.25, 5.63], [0.82, 7.25, 5.36], [8.35, 6.61, 3.73], [7.37, 7.77, 1.76], [4.28, 5.19, 4.24], [3.36, 7.94, 0.32], [6.13, 10.25, 5.24], [0.08, 7.09, 7.66], [2.59, 5.86, 10.48], [5.84, 5.97, 2.51], [3.29, 1.05, 9.34], [8.04, 2.67, 8.71], [9.5, 1.07, 2.82], [8.15, 6.68, 10.29], [9.4, 4.5, 3.09], [8.67, 5.84, 8.06], [5.82, 1.16, 1.8], [7.65, 2.62, 2.73], [3.73, 1.82, 7.09], [4.31, 8.95, 5.92], [6.27, 4.6, 7.36]], "W": [[10.35, 4.21, 7.93], [3.18, 7.44, 4.2], [8.9, 0.17, 8.77], [6.97, 1.55, 6.58], [0.24, 9.52, 6.84], [5.19, 3.49, 2.69], [10.69, 8.19, 3.47], [1.93, 5.54, 8.07], [3.33, 1.45, 3.0], [7.66, 5.04, 1.42], [5.48, 2.62, 8.51], [0.74, 2.7, 3.15], [6.69, 10.0, 2.87], [9.87, 5.46, 5.49], [5.99, 7.65, 4.29], [3.91, 10.56, 1.11], [10.72, 6.51, 10.09], [9.88, 1.64, 6.81], [7.11, 4.44, 4.35], [5.65, 7.12, 10.66], [4.76, 6.36, 6.39], [1.04, 5.28, 3.56], [2.95, 3.15, 4.82], [6.87, 2.8, 0.3], [8.6, 9.02, 10.68], [9.59, 2.63, 1.06], [1.05, 0.08, 2.49], [2.74, 10.18, 7.43], [1.88, 9.91, 10.48], [1.55, 2.51, 7.81], [6.71, 8.52, 6.7], [1.65, 1.78, 0.46], [2.59, 4.01, 1.64], [3.29, 3.59, 9.55]]}}, "density": {"method": "The volume that VASP's r²SCAN gave after the learned potential's quench.", "known_error": "Against 31 measured amorphous metals it was 3% high on average, and its root-mean-square error in a change was 9%.", "g_per_cm3": 13.5}, "resistivity": {"method": "Calculated by the Kubo–Greenwood formula, in r²SCAN without spin, by our plane-wave PAW DFT code, at 500 eV on a shifted 3×3×3 mesh. The formula's delta function is broadened to a half-width of 0.1 eV at 1/e of its height. The conductivity is averaged over the axes. The structure is VASP's relaxed one, with no thermal motion, so the temperature enters only by the Fermi function. Spin–orbit coupling, localisation beyond the cell, and a real sample's impurities, voids and surfaces are left out.", "known_error": "It narrowly missed our bar on 93 measured amorphous metals with under 40% of Mn, Fe and Co. It was about 10% low on average, and the root-mean-square error of the logarithm was 26% (32% among films), against 53% for one constant. By a split made afterwards, the 71 that are based on transition metals give 21% against 28%, with 83% of clearly different pairs in the right order, where our bar is 85%. All ten that measure over 300 µΩ cm came out at 0.4 to 0.7 of that. Only one of the 93 held nitrogen, and none was a boride or phosphide of an early transition metal.", "cautions": ["Some of these results are doubtful; see the notes after them."], "at_300_k_microohm_cm": 152.0, "at_other_broadenings_microohm_cm": {"0.05 eV": 166.0, "0.2 eV": 140.0, "0.4 eV": 133.0}, "notes_on_the_results": {"cautions": ["In this cell, the program found no broadening at which the conductivity is level at 300 K.", "Among the checked alloys that were calculated at 100 to 200 µΩ cm, one constant did as well as this method (22%), so a small difference from another such alloy may not be real."]}}, "density_of_states": {"method": "Our sums over the same levels, in r²SCAN without spin, by our plane-wave PAW DFT code, each broadened by exp(−x²/s²) with s = 0.15 eV, and counting both spins.", "known_error": "It wasn't checked against measurements. A measured Sommerfeld coefficient is larger than the bare one, by the electrons' coupling to vibrations and spins.", "at_the_fermi_level_per_ev_and_atom": 0.83}, "run_times": ["r²SCAN ground state and Kubo–Greenwood sums in our DFT code (100 atoms): 267 s on 16 vCPUs (AMD EPYC)."]}